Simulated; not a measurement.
{"formula": "CrP5O15", "space_group": "P2_1/m", "property": "electric field gradients and quadrupole couplings", "method": {"name": "r²SCAN+U+rVV10 (U = 1 eV on Cr)", "program": "dft", "known_error": "In our tests on 74 crystals, none a known magnet or with a U, 83 quadrupole couplings lay typically 10% from the measured ones, but small ones can be far off, and in four salts with nearly degenerate d orbitals Fe's Mössbauer splittings were mostly 1.6 to 3 times too large."}, "notes": ["The gradients are for atoms at rest. Vzz is the tensor's principal value of largest size. A coupling is the size of eQVzz/h, for the isotope's tabulated quadrupole moment Q (Stone, IAEA, INDC(NDS)-0833, 2021). A site's number counts its element's sites in the structure's order.", "The gradients are those of the magnetic state, whose order, uneven filling of the orbitals or slight distortion can give a site a gradient or an asymmetry that the structure's symmetry forbids. Where it makes a site's atoms differ, the largest is given. An NQR line leaves out the hyperfine field of that order, which would split it.", "The remaining notes are on the crystal's structure and ground state.", "r²SCAN+U+rVV10 can choose the wrong magnetic order, or give one to a crystal that really has none."], "caution": "Some of these results are doubtful; see the notes after them.", "values": {"sites": {"Cr": {"Vzz_1e21_V_per_m2": 6.15, "asymmetry": 0.85, "isotope": "53Cr", "quadrupole_coupling_size_MHz": 22.3, "highest_NQR_line_MHz": 12.4}, "P1": {"Vzz_1e21_V_per_m2": -4.95, "asymmetry": 0.88}, "P2": {"Vzz_1e21_V_per_m2": -8.37, "asymmetry": 0.57}, "P3": {"Vzz_1e21_V_per_m2": -5.51, "asymmetry": 0.7}, "O1": {"Vzz_1e21_V_per_m2": -13.4, "asymmetry": 0.86, "Vzz_axis": "along b", "isotope": "17O", "quadrupole_coupling_size_MHz": 8.31, "highest_NQR_line_MHz": 2.25}, "O2": {"Vzz_1e21_V_per_m2": 14.3, "asymmetry": 0.36, "Vzz_axis": "along b", "isotope": "17O", "quadrupole_coupling_size_MHz": 8.83, "highest_NQR_line_MHz": 2.59}, "O3": {"Vzz_1e21_V_per_m2": -11.9, "asymmetry": 0.78, "Vzz_axis": "along b", "isotope": "17O", "quadrupole_coupling_size_MHz": 7.38, "highest_NQR_line_MHz": 2.02}, "O4": {"Vzz_1e21_V_per_m2": 9.05, "asymmetry": 0.31, "Vzz_axis": "at 13° to its shortest bond (to P)", "isotope": "17O", "quadrupole_coupling_size_MHz": 5.6, "highest_NQR_line_MHz": 1.65}, "O5": {"Vzz_1e21_V_per_m2": 13.7, "asymmetry": 0.49, "Vzz_axis": "at 24° to its shortest bond (to P)", "isotope": "17O", "quadrupole_coupling_size_MHz": 8.49, "highest_NQR_line_MHz": 2.44}, "O6": {"Vzz_1e21_V_per_m2": 9.53, "asymmetry": 0.39, "Vzz_axis": "at 17° to its shortest bond (to P)", "isotope": "17O", "quadrupole_coupling_size_MHz": 5.9, "highest_NQR_line_MHz": 1.72}, "O7": {"Vzz_1e21_V_per_m2": 6.31, "asymmetry": 0.56, "Vzz_axis": "towards a neighbouring P", "isotope": "17O", "quadrupole_coupling_size_MHz": 3.91, "highest_NQR_line_MHz": 1.11}, "O8": {"Vzz_1e21_V_per_m2": 10.0, "asymmetry": 0.31, "Vzz_axis": "at 14° to its shortest bond (to P)", "isotope": "17O", "quadrupole_coupling_size_MHz": 6.21, "highest_NQR_line_MHz": 1.83}, "O9": {"Vzz_1e21_V_per_m2": 13.4, "asymmetry": 0.43, "Vzz_axis": "at 23° to its shortest bond (to P)", "isotope": "17O", "quadrupole_coupling_size_MHz": 8.28, "highest_NQR_line_MHz": 2.4}}}, "structure": {"cell": {"a": 5.022, "b": 13.369, "c": 8.662, "beta": 102.58}, "sites": [["Cr", "2a", 0, 0, 0], ["P", "2e", -0.0541, 0.25, 0.5128], ["P", "4f", 0.1658, 0.572, 0.6851], ["P", "4f", 0.5055, 0.6396, 0.9858], ["O", "2e", 0.1291, 0.25, 0.6749], ["O", "2e", 0.5511, 0.25, 0.9646], ["O", "2e", 0.6591, 0.25, 0.5365], ["O", "4f", -0.0196, 0.532, 0.7901], ["O", "4f", 0.0125, 0.16, 0.4089], ["O", "4f", 0.1914, 0.1227, 0.9769], ["O", "4f", 0.286, 0.5011, 0.5931], ["O", "4f", 0.3422, 0.5711, 0.066], ["O", "4f", 0.3976, 0.6392, 0.8011]], "relaxed_in": "r²SCAN+U+rVV10 (U = 1 eV on Cr)", "starting_structure": "a calculated one from the Materials Project"}, "ground_state": {"method": "r²SCAN+U+rVV10", "program": "dft", "energy_above_hull_meV_per_atom": 117, "magnetic_order": "ferrimagnetic", "kind_of_order_is_decided_in_this_method": false}, "notes_on_the_results": {"notes": ["By Löwdin's projections, O1's p orbital along the axis of Vzz holds 1.81 electrons, and the two across it 1.47 each on average; O2's p orbital along the axis of Vzz holds 1.47 electrons, and the two across it 1.80 each on average; O5's p orbital along the axis of Vzz holds 1.48 electrons, and the two across it 1.80 each on average. These counts move charge from anions to cations, so they compare only between sites with like neighbours, and to about 0.03 electron. In our tests such counts followed large changes of a gradient, but not always those of about 10%.", "Where the asymmetry is near 1, Vzz's sign and axis say little.", "The remaining notes are on the crystal's structure and ground state.", "The crystal's relaxation moved far from the starting structure.", "The magnetic order is undecided, since the lowest states are too close to rank with confidence.", "The electrons with a U may settle in several states, and this is the lowest that a search found in this cell.", "In our tests on oxides of tetravalent or pentavalent Cr, so narrow a gap in r²SCAN with a U was typically a quarter of HSE06's. So it may be several times too narrow, though the only one that we could set against measurement was too wide."]}, "run_times": {"this_property": ["r²SCAN+U+rVV10 single point with electric field gradients (42 atoms, 160 k-points, spin-polarised): 3.1 min on 16 vCPUs (AMD EPYC).", "r²SCAN+U+rVV10 single point (42 atoms, 160 k-points, spin-polarised): 10 min on 16 vCPUs (Intel Xeon).", "Together these used 3.6 vCPU-hours."]}}